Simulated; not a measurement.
{"formula": "LaHfPd2", "space_group": "P4/mmm", "property": "optical response and colour of a metal", "method": {"name": "r²SCAN", "program": "dft", "known_error": "In our tests on 21 metals, its reflectance near 633 nm missed the measured one by 4 percentage points in the median, but by 19 to 28 in copper, TiN and AuAl₂, and in an earlier test by 38 in VN."}, "notes": ["The spectrum is that of independent particles, without local fields or spin–orbit coupling. The free electrons' damping isn't calculated, but taken as 0.1 eV. The transitions between bands are smeared by 0.1 eV, and their lifetimes, which would smooth peaks and dips, are left out.", "A reflectance is a flat surface's at normal incidence, and the colour is that of its mirror reflection in daylight. They and ε are means over polarisations. The film is free-standing and has that mean ε, and the sunlight is AM1.5G. The sphere is far smaller than the wavelength, and a value for a range is a mean over photon energy.", "r²SCAN misplaces the f levels of La, so the transitions from or to them are unreliable.", "The lowest plasmon is taken as the first energy at which ε₁ rises through zero with an ε₂ under 2, or under 5 if that zero is sharp. The strongest peak of energy loss can lie far higher. Over 8 eV ε₁ often grazes zero, so the plasmon can be many eV wide, and another zero could have counted. Its energy hasn't been tested against measurement."], "values": {"unscreened_plasma_energy_of_free_electrons_eV": 4.98, "least_unscreened_plasma_energy_over_polarisations_eV": 3.76, "polarisation_of_plasmon_and_onset": "across c", "lowest_plasmon_eV": 11.55, "interband_onset_eV": null, "reflectance_percent": {"450 nm": 42, "550 nm": 46, "633 nm": 52, "650 nm": 54}, "permittivity_at_633_nm": {"ε1": -3.2, "ε2": 13}, "interband_ε2": {"0.5 eV": 49, "0.75 eV": 35, "1 eV": 27, "1.25 eV": 21, "1.5 eV": 15, "2 eV": 12, "3 eV": 9.9, "5 eV": 12}, "plasmonic_quality_−ε1/ε2_at_633_nm": 0.24, "colour_CIELAB": {"L*": 74, "a*": 2, "b*": 6, "C*": 6}, "sunlight_absorbed_by_an_opaque_piece_percent": 42, "daylight_through_a_10_nm_film_percent": 35, "width_of_hyperbolic_range_eV": 0.0, "absorption_of_a_small_sphere_in_water_um2_per_um3": {"400 to 700 nm": 21, "700 to 1350 nm": 6.9}, "mean_interband_ε2_from_800_to_2500_nm": 28}, "structure": {"cell": {"a": 3.35, "c": 7.548}, "sites": [["La", "1a", 0, 0, 0], ["Hf", "1b", 0, 0, 0.5], ["Pd", "2h", 0.5, 0.5, 0.3043]], "relaxed_in": "r²SCAN", "starting_structure": "a calculated one from the Alexandria database"}, "ground_state": {"method": "r²SCAN", "program": "dft", "energy_above_hull_meV_per_atom": 65, "magnetic_order": "none"}, "notes_on_the_results": {"notes": ["The free electrons' plasma energy is 4.98 eV (5.5 across c and 3.8 along c). The plasmon is given for light polarised across c, where the crystal conducts best. That polarisation's ε₁ first rises through zero at 2.19 eV, but with an ε₂ of 12 that is too damped to count as a plasmon. The lowest zero that is sharp, or has little loss, is the plasmon at 11.55 eV.", "Up to 8 eV, the mean ε₂ of the transitions between bands has a local peak of 12 at 4.9 eV. For light polarised across c, the ε₂ of the transitions between bands is already over 1 at 0.3 eV, the lowest energy that is looked at, so no onset is given. A clear window, in which it stays under 1 just above the plasmon, is looked for only where the plasmon lies under 5 eV.", "At 633 nm, depending on the polarisation, it reflects 50% across c and 57% along c, a contrast of 6 points by the unrounded values.", "Between 0.5 and 5 eV, a small sphere of it in water absorbs with its most prominent peak at 3.68 eV, where its cross-section for each volume is 36 μm² per μm³ and ε is 0.74 + 7.8i for the polarisation that absorbs most. The sphere's plasmon needs ε₁ near −3.5 and a small ε₂.", "From 4.92 eV to 5.31 eV, ε₁ is negative for one polarisation and positive for another, and that is the widest of several such stretches. But to count as hyperbolic it has to be larger in size than ε₂ in both, and no such range is 0.05 eV wide. Within that stretch it comes nearest at 5.03 eV, where ε is −2.6 + 13i across c and 2.0 + 11i along c."]}, "run_times": {"this_property": ["r²SCAN single point with independent-particle optics (4 atoms, 648 k-points, 324-point k-mesh for the optics, 91 bands, k·p interpolation between the k-points): 41 s on 4 vCPUs (AMD EPYC)."]}}